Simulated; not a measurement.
{"formula": "C16H24N6O10", "space_group": "P-1", "property": "spin–orbit splittings at the band edges", "method": {"name": "r²SCAN with spin–orbit coupling", "program": "dft", "known_error": "In our tests on 11 semiconductors with no atom heavier than tellurium, r²SCAN's split-off energies were typically 5% under the measured ones (in Carrier and Wei, arXiv:cond-mat/0403409), while its gaps are usually too narrow, and its spin splittings have had only one test against measurement (Sakano et al., arXiv:1205.3005)."}, "notes": ["The bands, and so the gap, were made self-consistent with spin–orbit coupling, with no atom moved.", "The crystal has an inversion, which with time reversal keeps every level twofold, so no band's spins are split.", "Coordinates of k are in the reciprocal axes of the conventional cell."], "caution": "The crystal's structure or ground state is in some doubt; see the notes after the results.", "values": {"r²SCAN_gap_without_the_coupling_eV": 1.37, "r²SCAN_gap_with_the_coupling_eV": 1.37, "valence_top_at": "zone-boundary point k = (0, 0.5, 0)", "conduction_bottom_at": "zone-boundary point k = (0.5, 0, 0.5)", "valence_spin_splitting_meV": 0, "valence_spin_splitting_coefficient_α_eV_Å": 0, "conduction_spin_splitting_meV": 0, "conduction_spin_splitting_coefficient_α_eV_Å": 0}, "structure": {"cell": {"a": 6.383, "b": 7.017, "c": 10.996, "alpha": 77.94, "beta": 77.53, "gamma": 89.76}, "sites": [["C", "2i", 0.0202, 0.4437, 0.0629], ["C", "2i", 0.1881, 0.282, 0.571], ["C", "2i", 0.2012, 0.4781, 0.5761], ["C", "2i", 0.2499, 0.216, 0.4595], ["C", "2i", 0.282, 0.6084, 0.4631], ["C", "2i", 0.3317, 0.3494, 0.3444], ["C", "2i", 0.3492, 0.5502, 0.3472], ["C", "2i", 0.4469, 0.7027, 0.2318], ["H", "2i", -0.0353, 0.1715, 0.0288], ["H", "2i", 0.1271, 0.5733, 0.863], ["H", "2i", 0.1445, 0.5168, 0.093], ["H", "2i", 0.1166, 0.1699, 0.1338], ["H", "2i", 0.1484, 0.525, 0.6648], ["H", "2i", 0.2299, 0.2534, 0.9799], ["H", "2i", 0.2344, 0.0625, 0.46], ["H", "2i", 0.2993, 0.7618, 0.4626], ["H", "2i", 0.3811, 0.829, 0.0199], ["H", "2i", 0.3836, 0.9864, 0.8932], ["H", "2i", 0.415, 0.1364, 0.2451], ["H", "2i", 0.4746, 0.3763, 0.1592], ["O", "2i", 0.046, 0.1987, 0.7874], ["O", "2i", 0.0849, 0.967, 0.6831], ["O", "2i", 0.2894, 0.9075, 0.9704], ["O", "2i", 0.465, 0.8749, 0.2456], ["O", "2i", 0.49, 0.3478, 0.8748], ["N", "2i", 0.1016, 0.14, 0.6881], ["N", "2i", 0.0895, 0.2467, 0.0491], ["N", "2i", 0.3882, 0.2807, 0.2354]], "relaxed_in": "r²SCAN+rVV10", "starting_structure": "a measured one from the Crystallography Open Database"}, "ground_state": {"method": "r²SCAN+rVV10", "program": "dft", "energy_above_hull_meV_per_atom": 254, "magnetic_order": "none"}, "notes_on_the_results": {"notes": ["Without the coupling, neither edge is a threefold level that lies clear of the other bands, so no split-off energy is given.", "The remaining notes are on the crystal's structure and ground state.", "Its volume ends 6% smaller than in the measured structure from which it began. The calculation leaves out thermal and zero-point expansion.", "In our tests on crystals of molecules, so narrow a gap in r²SCAN+rVV10 was typically 25 to 40% narrower than HSE06's, which may itself be too narrow."]}, "run_times": {"this_property": ["r²SCAN single point, 2 runs (56 atoms): 4 s (24 k-points) and 11 s (90 k-points) on 16 vCPUs (AMD EPYC).", "r²SCAN single point with band energies, 3 runs (56 atoms, 24 k-points): from 14 s (bands at 30 k-points) to 35 s (bands at 111 k-points) on 16 vCPUs (Intel Xeon), summing to 74 s.", "r²SCAN+SOC single point with band energies (56 atoms, 24 k-points, with a search for the band edges over many further k-points): 31 s on 16 vCPUs (Intel Xeon).", "Together these used 32 vCPU-minutes."]}}